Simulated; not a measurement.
{"material": "amorphous SiO₂/largely crystalline HfO₂ with an oxide layer of 75% P and 25% Li", "family": "dipole layers between amorphous silica and largely crystalline hafnia", "design": {"dopant": "Li", "codopant": "P", "share": 75}, "added_cations_1e14_per_cm2": {"Li": 1.81, "P": 5.44}, "method": "Learned potentials made this structure. NEP89 quenched the two films, and PET-MAD relaxed them, and then, with every mass set to 25 u, melted the middle of the stack at 5000 K, held it at 3200 K for 4.5 ps, cooled it to 1400 K in 9 ps and then to 100 K, and relaxed it. r²SCAN at 500 eV (PAW, Γ point, dipole correction) then relaxed it for up to 12 steps, towards 0.12 eV/Å. Atoms tagged 0 stayed where the potentials put them, and those tagged 2 moved as one body. The undoped stacks' and crystalline oxides' values were calculated beforehand in the DFT code, with the same PAW files. A threshold shift is the vacuum step of a blank, which is the same stack with a layer of HfO₂, less this stack's. In trials with P alone, no chain of bonds joined the silica to the hafnia in 3 of 16 cells. The shift of such a cell is that of two separate faces with the oxide between them, and not of a bonded gate stack.", "check_against_measurements": "This method missed its check: for six elements, differences between mean shifts were 0.32 V off, where 0.25 was allowed and predicting no change gives 0.44. That supports a large change's direction, and not its size. The other quantities are unchecked. No measured shift was compared for Li. No measured shift was compared for P.", "limits": "There is no silicon channel, gate metal or fixed charge, and the layer was put at the interface by hand. The potentials have no explicit long-range electrostatics. PET-MAD's energies favour large dipoles more than r²SCAN's do, so it probably exaggerates differences between layers. The slab's free faces can set its gap. The melt's height is fixed by an assumed volume for each oxide, which the added thickness mostly repeats.", "note": "This is one small glass. Its step scatters from glass to glass by 0.6 to 1.2 V, depending on the layer, so only the mean of many is a prediction. A state's shares are as the DFT code divides it among the atoms, and another division would give other shares.", "zero_of_the_shifts": "The blank only adds HfO₂ to HfO₂, which should shift nothing, yet its vacuum step lies 0.26 ± 0.05 V from that of the stack with no layer, for an unknown cause. So the zero of these shifts is unsure by about that much, and those from the blank were mostly more negative than the measured ones.", "threshold_shift_of_all_cells_V": {"mean": -0.681, "standard_error": 0.123, "cells": 127, "mean_from_the_stack_with_no_layer": -0.417}, "r2SCAN": {"vacuum_step_hafnia_less_silica_eV": 2.451, "slab_gap_eV": 2.891, "highest_filled_state_shares": {"Si": 0.0, "O": 0.95, "Hf": 0.05, "P": 0.0, "Li": 0.0}, "lowest_empty_state_shares": {"Si": 0.3, "O": 0.7, "Hf": 0.0, "P": 0.0, "Li": 0.0}, "threshold_shift_V": -2.848, "largest_force_left_eV_per_angstrom": 0.056, "dopants": {"Li": {"effective_coordination_number": 3.39, "oxygen_bond_angstrom": 1.953, "share_of_its_oxygens_on_Si": 0.25, "share_of_its_oxygens_on_Hf": 0.75}, "P": {"effective_coordination_number": 3.85, "oxygen_bond_angstrom": 1.534, "share_of_its_oxygens_on_Si": 0.32, "share_of_its_oxygens_on_Hf": 0.5}}, "Si_O_Si_bridges": 44, "oxygens_on_one_Si": 8, "O_O_bonds": 0}, "structure_from_the_learned_potentials": {"cell_angstrom": [10.5, 10.5, 31.0], "elements": "Si O O Si Si Si Si O O Si Si O Si O O O O O O Si O O Si O O O O Si O Si O Si O O O O O O Si O O O Si O Si O Si Si O Si O Si Si O O Si O O O O O O O Si O Si O O O O O O O O O O Hf O O O O O O Hf Hf O Hf Hf Hf Hf O Hf O O Hf Hf Hf O O O O O O Hf Hf O O O O O O O Hf O O Hf O O O O O Hf O Hf O O O O O O O Hf O Hf O Hf Hf O O O Hf O Hf Hf O O P O O O O P O O O Li O P P P O O O O P O O Li", "tags": "111001111100101010001101100110101000101010111000011100101001101101110101111211211211111112111211211121221121112122111221211122121221121121112211111111111111111111111111", "positions_angstrom": [[10.378, 2.561, 12.044], [4.008, 4.197, 10.85], [3.114, 8.148, 11.732], [3.596, 3.694, 6.815], [5.059, 10.08, 8.635], [7.64, 5.054, 12.118], [2.414, 6.775, 12.248], [9.263, 1.496, 11.53], [7.602, 5.575, 16.662], [3.06, 0.032, 14.015], [6.963, 6.134, 8.402], [6.933, 4.547, 8.693], [9.472, 10.371, 11.378], [4.485, 0.013, 5.424], [6.042, 5.095, 12.326], [4.47, 0.942, 7.938], [1.381, 2.019, 11.95], [0.477, 1.61, 8.082], [4.698, 9.013, 7.487], [1.615, 8.083, 7.274], [3.654, 5.852, 12.794], [10.211, 5.838, 9.536], [4.222, 6.594, 6.768], [10.401, 4.048, 11.438], [7.897, 3.926, 10.973], [10.227, 4.294, 7.424], [6.672, 10.283, 8.801], [4.554, 8.2, 10.974], [2.373, 4.659, 15.315], [5.058, 1.201, 6.421], [8.111, 6.586, 11.862], [3.952, 9.093, 6.023], [10.195, 10.337, 9.944], [4.401, 7.62, 5.487], [2.312, 8.982, 6.064], [0.42, 6.954, 7.201], [3.073, 8.996, 14.431], [8.428, 6.353, 7.7], [4.316, 3.056, 9.765], [5.656, 6.439, 7.51], [9.689, 0.601, 15.196], [4.059, 3.789, 8.362], [2.968, 1.749, 11.893], [3.41, 1.841, 10.347], [7.237, 3.271, 9.624], [4.502, 2.638, 5.971], [7.608, 0.792, 7.902], [0.862, 3.185, 7.899], [8.03, 2.126, 8.774], [7.416, 7.869, 11.1], [3.257, 0.248, 12.426], [0.734, 4.889, 10.341], [9.959, 5.845, 7.94], [2.048, 3.235, 6.798], [8.353, 9.198, 11.291], [10.395, 0.1, 8.335], [7.095, 7.259, 9.619], [1.39, 3.783, 9.325], [3.802, 5.15, 6.166], [4.44, 9.458, 9.974], [6.138, 1.716, 13.316], [8.996, 0.065, 7.473], [1.436, 7.104, 13.465], [4.662, 5.433, 11.581], [0.916, 9.347, 8.074], [1.79, 8.023, 14.746], [5.835, 2.56, 9.965], [4.664, 6.628, 10.474], [6.688, 1.162, 6.586], [1.713, 5.922, 11.086], [2.917, 7.122, 7.682], [10.262, 10.079, 12.841], [3.667, 0.066, 21.354], [6.432, 6.942, 19.364], [9.235, 3.92, 20.751], [6.7, 0.27, 25.576], [9.857, 7.619, 19.978], [9.979, 2.782, 13.603], [8.63, 6.047, 23.936], [3.895, 2.634, 21.259], [0.905, 2.732, 16.047], [9.894, 4.006, 23.194], [7.749, 7.929, 17.499], [7.761, 2.809, 19.844], [2.588, 8.692, 20.095], [1.397, 3.411, 20.779], [4.818, 3.739, 19.608], [5.112, 6.881, 21.063], [10.357, 2.383, 21.999], [5.227, 5.847, 24.445], [9.08, 1.493, 20.661], [5.609, 2.348, 22.492], [9.232, 9.479, 20.755], [3.54, 9.438, 24.404], [5.726, 10.061, 20.809], [10.302, 5.907, 22.616], [7.566, 7.625, 23.229], [9.021, 3.442, 18.23], [4.162, 0.945, 14.786], [3.622, 2.5, 18.643], [6.612, 4.848, 25.419], [4.915, 5.906, 15.694], [0.332, 7.548, 23.7], [5.46, 9.889, 24.385], [2.436, 1.651, 19.911], [6.415, 8.454, 21.754], [7.374, 2.713, 23.486], [3.486, 7.686, 22.016], [6.099, 6.148, 22.66], [0.937, 8.337, 21.165], [1.952, 2.51, 23.32], [1.037, 0.788, 21.327], [2.704, 0.582, 23.148], [6.025, 7.917, 24.556], [0.37, 5.913, 20.509], [10.281, 0.127, 19.466], [3.96, 5.223, 20.765], [6.345, 0.302, 22.768], [4.586, 4.134, 23.422], [8.953, 7.252, 21.769], [3.473, 6.578, 24.947], [2.844, 4.086, 22.384], [8.965, 0.601, 18.049], [9.719, 2.023, 17.036], [8.508, 9.304, 23.847], [9.852, 0.838, 23.291], [10.36, 4.756, 15.047], [8.864, 2.434, 25.525], [2.579, 7.305, 18.702], [1.8, 5.673, 22.913], [4.42, 1.324, 23.972], [0.098, 4.29, 19.32], [8.326, 4.647, 13.56], [8.142, 0.962, 24.406], [6.389, 3.34, 18.286], [10.164, 9.351, 22.621], [8.266, 4.089, 24.62], [0.642, 2.076, 18.717], [4.578, 8.593, 19.956], [4.571, 5.103, 18.034], [2.423, 7.706, 23.703], [1.418, 9.637, 23.452], [5.931, 4.462, 16.614], [3.799, 6.764, 17.174], [5.269, 8.121, 17.434], [9.69, 7.006, 16.271], [0.148, 10.364, 14.348], [2.155, 7.302, 16.086], [10.499, 8.797, 18.551], [6.723, 9.501, 19.039], [9.163, 6.164, 18.576], [8.608, 6.61, 17.184], [1.538, 0.59, 14.334], [3.772, 2.675, 13.033], [6.204, 1.48, 20.49], [0.746, 7.585, 17.321], [5.111, 3.246, 15.095], [1.151, 4.233, 16.013], [9.252, 3.819, 14.48], [4.94, 2.139, 14.038], [5.982, 8.33, 11.766], [8.49, 3.116, 15.563], [6.4, 3.825, 20.985], [0.461, 8.97, 14.939], [6.459, 8.147, 18.407], [2.022, 10.344, 19.11], [0.954, 4.843, 17.402], [3.935, 4.892, 14.467]]}, "structure_after_r2SCAN": {"cell_angstrom": [10.5, 10.5, 31.0], "elements": "Si O O Si Si Si Si O O Si Si O Si O O O O O O Si O O Si O O O O Si O Si O Si O O O O O O Si O O O Si O Si O Si Si O Si O Si Si O O Si O O O O O O O Si O Si O O O O O O O O O O Hf O O O O O O Hf Hf O Hf Hf Hf Hf O Hf O O Hf Hf Hf O O O O O O Hf Hf O O O O O O O Hf O O Hf O O O O O Hf O Hf O O O O O O O Hf O Hf O Hf Hf O O O Hf O Hf Hf O O P O O O O P O O O Li O P P P O O O O P O O Li", "tags": "111001111100101010001101100110101000101010111000011100101001101101110101111211211211111112111211211121221121112122111221211122121221121121112211111111111111111111111111", "positions_angstrom": [[10.184, 2.508, 11.987], [3.993, 4.119, 10.9], [3.042, 8.081, 11.736], [3.596, 3.694, 6.815], [5.059, 10.08, 8.635], [7.543, 5.027, 12.168], [2.316, 6.718, 12.251], [9.039, 1.474, 11.447], [6.888, 5.083, 16.723], [2.695, -0.158, 13.999], [6.963, 6.134, 8.402], [6.933, 4.547, 8.693], [9.32, 10.36, 11.305], [4.485, 0.013, 5.424], [5.953, 5.086, 12.4], [4.47, 0.942, 7.938], [1.141, 1.883, 11.76], [0.477, 1.61, 8.082], [4.698, 9.013, 7.487], [1.615, 8.083, 7.274], [3.511, 5.765, 12.843], [10.185, 5.826, 9.53], [4.222, 6.594, 6.768], [10.3, 4.005, 11.391], [7.778, 3.905, 10.998], [10.227, 4.294, 7.424], [6.672, 10.283, 8.801], [4.484, 8.147, 10.982], [1.987, 4.407, 15.995], [5.058, 1.201, 6.421], [8.024, 6.55, 11.858], [3.952, 9.093, 6.023], [10.146, 10.338, 9.922], [4.401, 7.62, 5.487], [2.312, 8.982, 6.064], [0.42, 6.954, 7.201], [2.661, 8.816, 14.458], [8.428, 6.353, 7.7], [4.254, 3.011, 9.783], [5.656, 6.439, 7.51], [9.258, 0.428, 15.04], [4.059, 3.789, 8.362], [2.721, 1.595, 11.837], [3.332, 1.783, 10.343], [7.184, 3.255, 9.624], [4.502, 2.638, 5.971], [7.608, 0.792, 7.902], [0.862, 3.185, 7.899], [8.03, 2.126, 8.774], [7.327, 7.826, 11.105], [2.898, 0.086, 12.398], [0.68, 4.852, 10.343], [9.959, 5.845, 7.94], [2.048, 3.235, 6.798], [8.233, 9.172, 11.16], [10.395, 0.1, 8.335], [7.022, 7.24, 9.61], [1.39, 3.783, 9.325], [3.802, 5.15, 6.166], [4.418, 9.401, 9.95], [5.766, 1.598, 13.248], [8.996, 0.065, 7.473], [1.208, 6.969, 13.364], [4.571, 5.378, 11.66], [0.916, 9.347, 8.074], [1.358, 7.852, 14.723], [5.784, 2.51, 9.897], [4.592, 6.56, 10.526], [6.688, 1.162, 6.586], [1.697, 5.862, 11.039], [2.917, 7.122, 7.682], [10.084, 10.03, 12.724], [2.729, -0.473, 21.473], [5.571, 6.432, 19.503], [8.214, 3.48, 20.883], [5.718, -0.286, 25.698], [8.934, 7.122, 20.109], [9.852, 2.7, 13.552], [7.648, 5.49, 24.057], [2.946, 2.106, 21.374], [0.409, 2.397, 16.211], [8.912, 3.45, 23.316], [6.86, 7.432, 17.612], [6.808, 2.322, 19.97], [1.661, 8.182, 20.207], [0.428, 2.891, 20.934], [3.872, 3.251, 19.727], [4.15, 6.344, 21.19], [9.416, 1.815, 22.169], [4.245, 5.29, 24.567], [8.239, 1.032, 20.648], [4.626, 1.803, 22.634], [8.336, 9.005, 20.831], [2.558, 8.881, 24.525], [4.788, 9.528, 20.943], [9.313, 5.356, 22.756], [6.584, 7.068, 23.351], [8.142, 2.904, 18.321], [3.85, 0.707, 14.727], [2.692, 2.016, 18.753], [5.63, 4.291, 25.541], [4.262, 5.574, 15.856], [-0.65, 6.991, 23.821], [4.478, 9.332, 24.507], [1.533, 1.155, 20.05], [5.449, 7.91, 21.877], [6.392, 2.156, 23.608], [2.53, 7.147, 22.13], [5.115, 5.599, 22.777], [0.015, 7.822, 21.277], [0.97, 1.953, 23.442], [0.138, 0.282, 21.453], [1.722, 0.025, 23.27], [5.043, 7.36, 24.677], [-0.589, 5.414, 20.671], [9.401, -0.382, 19.511], [2.973, 4.694, 20.886], [5.363, -0.254, 22.89], [3.604, 3.577, 23.544], [8.038, 6.807, 21.924], [2.491, 6.021, 25.069], [1.869, 3.545, 22.52], [8.361, 0.071, 17.858], [9.094, 1.654, 17.135], [7.526, 8.747, 23.968], [8.87, 0.282, 23.412], [10.142, 4.524, 15.173], [7.882, 1.877, 25.647], [1.668, 6.848, 18.738], [0.818, 5.116, 23.035], [3.438, 0.767, 24.094], [-0.86, 3.796, 19.53], [8.257, 4.585, 13.557], [7.16, 0.406, 24.528], [5.494, 2.858, 18.418], [9.185, 8.777, 22.745], [7.284, 3.533, 24.742], [-0.18, 1.615, 18.8], [3.65, 8.057, 20.065], [3.759, 4.682, 18.208], [1.441, 7.149, 23.825], [0.436, 9.08, 23.573], [5.172, 4.114, 16.821], [2.918, 6.247, 17.278], [4.375, 7.63, 17.59], [8.869, 6.623, 16.365], [-0.201, 10.236, 14.28], [1.465, 7.069, 16.056], [9.628, 8.258, 18.681], [5.837, 8.99, 19.183], [8.314, 5.686, 18.662], [7.803, 6.183, 17.283], [1.198, 0.44, 14.358], [3.392, 2.514, 13.045], [5.328, 0.941, 20.638], [-0.048, 7.244, 17.356], [4.675, 3.002, 15.116], [0.635, 3.88, 16.366], [9.053, 3.644, 14.503], [4.581, 1.947, 14.026], [5.903, 8.291, 11.773], [8.204, 2.893, 15.454], [5.415, 3.305, 21.108], [0.017, 8.793, 14.786], [5.57, 7.638, 18.547], [1.104, 9.851, 19.233], [0.139, 4.415, 17.692], [3.322, 4.618, 14.617]]}, "run_times": ["melt and quench of 2 cells with the learned potential PET-MAD, 64 runs (168 atoms): 2,181 to 4,657 s each on 4 vCPUs (AMD EPYC, Intel Xeon).", "r²SCAN relaxation, 128 runs (168 atoms): 106 to 568 s each on 16 vCPUs (AMD EPYC, Intel Xeon).", "HSE06 single point, 4 runs (168 atoms): 390 to 736 s each on 16 vCPUs (AMD EPYC, Intel Xeon)."]}